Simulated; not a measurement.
{"formula": "Zn2B2O5", "space_group": "P-1", "property": "orbital make-up of the electronic states", "method": {"name": "r²SCAN, with Löwdin's projections of the states", "program": "our DFT code", "known_error": "In our tests on 61 crystals, our DFT code and VASP agreed within 0.05 eV on a centre and 1 point on a share nine times in ten, but another choice of orbitals often changes a share by 10 to 60% of itself, and typically moves a centre by 0.1 eV, or by 0.3 for an early metal's d and 0.7 for a metal's p."}, "notes": ["Our DFT code projects the states on free atoms' orbitals, made orthogonal by Löwdin's method, and our own script averages over energy, so counts and shares are approximate.", "A shell's centre is the mean energy of the middle 80% of its filled states, over all its element's atoms, and its marks are the means around their 10% and 90% points. Its count includes its share of the bonds, so a formally empty shell has one too.", "What a shell has below the lowest energy that is counted, as in the 2s bands of N, O and F, is left out, so its count can be short.", "In our tests against measurement (in arXiv:1505.05245 and arXiv:2007.11150), r²SCAN put the d states of Zn and Cd 1.6 to 3.2 eV too high.", "Energies are from the valence-band top, and states are counted down to −12 eV, or −17 for Zn 3d. A shell may have gaps between its marks, so its centre is a mean and needn't be a level. Weight in a distant band can pull a mark far out, and the centre too.", "The shares of the highest filled and the lowest empty state are means over any states that are degenerate with them. Those within 0.3 eV can differ, since a flatter band nearby can outweigh that state.", "The remaining notes are on the crystal's structure and ground state.", "The gap in r²SCAN is typically 20 to 30% too narrow, by our tests."], "caution": "Some of these results are doubtful; see the notes after them.", "structure": {"cell": {"a": 3.157, "b": 6.106, "c": 9.281, "alpha": 103.92, "beta": 90.57, "gamma": 92.78}, "sites": [["Zn", "2i", 0.2348, 0.3642, 0.0989], ["Zn", "2i", 0.2522, 0.7832, 0.6375], ["B", "2i", 0.3218, 0.3181, 0.6441], ["B", "2i", 0.3172, 0.8797, 0.1695], ["O", "2i", 0.1805, 0.0886, 0.1791], ["O", "2i", 0.2483, 0.275, 0.4961], ["O", "2i", 0.2621, 0.6946, 0.0534], ["O", "2i", 0.2757, 0.5235, 0.7395], ["O", "2i", 0.4657, 0.1392, 0.6996]], "relaxed_in": "r²SCAN", "starting_structure": "a guess, made by putting other elements into another crystal's structure, and relaxing or resizing it with learned potentials"}, "values": {"filled_shells": {"Zn 3d": {"electrons_per_atom": 10.0, "centre_eV": -3.91, "lower_mark_eV": -5.3, "upper_mark_eV": -2.0}, "B 2p": {"electrons_per_atom": 1.1, "centre_eV": -4.99, "lower_mark_eV": -7.7, "upper_mark_eV": -1.9}, "O 2p": {"electrons_per_atom": 5.1, "centre_eV": -3.24, "lower_mark_eV": -6.9, "upper_mark_eV": -0.4}}, "shares_within_0.3_eV_of_the_valence_band_top_percent": {"O 2p": 82, "Zn 3d": 16, "B 2p": 1, "the rest": 2}, "shares_within_0.3_eV_of_the_conduction_band_bottom_percent": {"O 2p": 4, "B 2p": 1, "the rest": 96}, "shares_of_the_highest_filled_state_percent": {"O 2p": 80, "Zn 3d": 18, "B 2p": 1, "the rest": 1}, "shares_of_the_lowest_empty_state_percent": {"O 2p": 2, "the rest": 98}}, "ground_state": {"method": "r²SCAN", "program": "our DFT code", "energy_above_hull_meV_per_atom": 53, "magnetic_order": "none"}, "notes_on_the_results": {"notes": ["The rest of the states lies in shells that aren't named, such as most elements' outer s, or in no orbital, as between the atoms. At the conduction-band bottom it is so large that the named shells are a poor description. Most metals' empty p shells aren't projected on, so their neighbours' counts and shares take in part of that weight."]}, "run_times": {"this_property": ["Our DFT code, r²SCAN single point with density of states (18 atoms, 120 k-points, 1,080-point k-mesh for the density of states): 46 s on 16 vCPUs (AMD EPYC)."]}}